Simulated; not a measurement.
{"formula": "Sc3Mn2Co7", "space_group": "R-3m", "property": "electric field gradients and quadrupole couplings", "method": {"name": "r²SCAN", "program": "dft", "known_error": "In our tests on 74 crystals, none a known magnet or with a U, 83 quadrupole couplings lay typically 10% from the measured ones, but small ones can be far off, and in four salts with nearly degenerate d orbitals Fe's Mössbauer splittings were mostly 1.6 to 3 times too large."}, "notes": ["The gradients are for atoms at rest. Vzz is the tensor's principal value of largest size. A coupling is the size of eQVzz/h, for the isotope's tabulated quadrupole moment Q (Stone, IAEA, INDC(NDS)-0833, 2021). A site's number counts its element's sites in the structure's order.", "The gradients are those of the magnetic state, whose order, uneven filling of the orbitals or slight distortion can give a site a gradient or an asymmetry that the structure's symmetry forbids. Where it makes a site's atoms differ, the largest is given. An NQR line leaves out the hyperfine field of that order, which would split it.", "The remaining notes are on the crystal's structure and ground state.", "r²SCAN puts the magnetic metals Cr, Fe and Co too low in energy beside many of their compounds, so one that has been made can seem unstable, most of all where that element is among its competing phases.", "r²SCAN can give a metal moments that are too large, or that the real one lacks, and can choose the wrong order."], "caution": "Some of these results are doubtful; see the notes after them.", "values": {"sites": {"Sc1": {"Vzz_1e21_V_per_m2": 3.12, "asymmetry": 0.0, "Vzz_axis": "along c", "isotope": "45Sc", "quadrupole_coupling_size_MHz": 16.6, "highest_NQR_line_MHz": 3.56}, "Sc2": {"Vzz_1e21_V_per_m2": 0.89, "asymmetry": 0.0, "Vzz_axis": "along c", "isotope": "45Sc", "quadrupole_coupling_size_MHz": 4.76, "highest_NQR_line_MHz": 1.02}, "Mn": {"Vzz_1e21_V_per_m2": -4.27, "asymmetry": 0.0, "isotope": "55Mn", "quadrupole_coupling_size_MHz": 34.1, "highest_NQR_line_MHz": 10.2}, "Co1": {"Vzz_1e21_V_per_m2": -1.32, "asymmetry": 0.0, "isotope": "59Co", "quadrupole_coupling_size_MHz": 13.5, "highest_NQR_line_MHz": 2.88}, "Co2": {"Vzz_1e21_V_per_m2": 4.09, "asymmetry": 0.85, "isotope": "59Co", "quadrupole_coupling_size_MHz": 41.5, "highest_NQR_line_MHz": 8.2}}}, "structure": {"cell": {"a": 4.946, "c": 23.476}, "sites": [["Sc", "3a", 0, 0, 0], ["Sc", "6c", 0, 0, 0.1415], ["Mn", "6c", 0, 0, 0.3339], ["Co", "3b", 0, 0, 0.5], ["Co", "18h", 0.1646, 0.8354, 0.2472]], "relaxed_in": "r²SCAN", "starting_structure": "a calculated one from the Alexandria database"}, "ground_state": {"method": "r²SCAN", "program": "dft", "energy_above_hull_meV_per_atom": 47, "magnetic_order": "ferromagnetic"}, "notes_on_the_results": {"notes": ["At Mn, Co1 and Co2, a coarser mesh of k-points may change the gradient by up to a quarter, or by 0.04 × 10²¹ V/m² where it is small.", "Where the asymmetry is near 1, Vzz's sign and axis say little."]}, "run_times": {"this_property": ["r²SCAN single point with electric field gradients, 2 runs (12 atoms, spin-polarised): 35 s (500 k-points) and 38 s (1,323 k-points) on 16 vCPUs."]}}